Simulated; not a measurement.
{"formula": "Ag3NbS4", "space_group": "Pmn2_1", "property": "effective masses", "method": {"name": "r²SCAN without spin–orbit coupling or phonons, as the bare bands' conductivity masses, averaged over each edge's carriers at 300 K", "program": "The DFT code and BoltzTraP2 26.3.1", "known_error": "In our tests against HSE06 with spin–orbit coupling, r²SCAN's mean masses were 8% off for the electrons of 12 semiconductors and 13% off for the holes of nine, which were mostly too light."}, "notes": ["A carrier's mass is the harmonic mean over directions.", "The distance to the next band is the least at one k-point, among the states within 0.1 eV of the edge.", "Coordinates of k are in the reciprocal axes of the conventional cell.", "The remaining notes are on the crystal's structure and ground state.", "r²SCAN puts Cu's and Ag's filled d levels too high, so such a compound's gap is typically 0.6 to 1.1 eV too narrow, and can close."], "values": {"electron_mass_mₑ": 1.9, "electron_masses_by_direction_mₑ": {"along c": 1.2, "along b": 1.9, "along a": 4.2}, "electron_density_of_states_mass_mₑ": 4.4, "effective_density_of_conduction_states_at_300_K_per_cm3": 2.3e+20, "conduction_bottom_at": "zone-boundary point k = (0.5, 0.5, 0.5)", "distance_to_the_next_conduction_band_eV": 0.0, "hole_mass_mₑ": 0.97, "hole_masses_by_direction_mₑ": {"along b": 0.73, "along a": 1.1, "along c": 1.3}, "hole_density_of_states_mass_mₑ": 0.95, "effective_density_of_valence_states_at_300_K_per_cm3": 2.3e+19, "valence_top_at": "zone-boundary point k = (0, 0.5, 0)", "distance_to_the_next_valence_band_eV": 0.38}, "structure": {"cell": {"a": 7.915, "b": 6.957, "c": 6.803}, "sites": [["Ag", "2a", 0, 0.1535, 0], ["Ag", "4b", 0.2488, 0.3236, 0.4932], ["Nb", "2a", 0, 0.8235, 0.5136], ["S", "2a", 0, 0.1332, 0.6298], ["S", "2a", 0, 0.8257, 0.178], ["S", "4b", 0.2388, 0.6675, 0.6244]], "relaxed_in": "r²SCAN", "starting_structure": "a calculated one from the Open Quantum Materials Database"}, "ground_state": {"method": "r²SCAN", "program": "dft", "energy_above_hull_meV_per_atom": 9, "magnetic_order": "none"}, "notes_on_the_results": {"notes": ["Two bands meet at the conduction bottom, to within 5 meV.", "The remaining notes are on the crystal's structure and ground state.", "The crystal lies 9 meV per atom above another structure of this formula, one built by analogy with a form of Cu₃NbS₄, in space group P-43m."]}, "run_times": {"this_property": ["r²SCAN single point with band energies, 5 runs (16 atoms, 36 k-points): from 12 s (bands at 36 k-points) to 41 s (bands at 320 k-points) on 16 vCPUs (AMD EPYC), summing to 2.4 min.", "r²SCAN single point with band energies (16 atoms, 36 k-points, bands at 17 k-points): 28 s on 4 vCPUs (AMD EPYC).", "BoltzTraP2, band interpolation and Boltzmann transport (16 atoms, 6 bands, 485 irreducible k-points): 14 s on 4 vCPUs (AMD EPYC).", "Together these used 41 vCPU-minutes."]}}